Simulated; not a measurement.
{"formula": "Nb13In3", "space_group": "Amm2", "property": "relaxed structure and formation energy", "method": {"name": "r²SCAN", "program": "dft", "known_error": "On alloys and other crystals with few anions or none in our tests, it missed measured formation enthalpies by 0.05 eV per atom and volumes by 1.5% on average. Its competing phases and elements may have used any of our builds. Put on one zero, their energies agreed within 0.13 meV per atom in nine of ten, but about one magnetic run in fifty ended in another state."}, "notes": ["A learned potential took the relaxation's first steps, and DFT finished it. No distortion of lower symmetry was looked for, except any that an order of spins or orbitals brings, so the crystal may be unstable against one.", "The hull is built from a list of measured and predicted phases of these elements, in the same method. Most of those were relaxed by a learned potential and then loosely by DFT, which in a few left the potential's cell as it was.", "In our tests the cohesive energies of 22 transition metals missed by 0.4 eV per atom on average, and a compound carries its elements' errors in proportion.", "The states at the Fermi level are averaged over about 0.1 eV.", "A label such as Nb1 counts that element's sites, in the structure's order.", "The formation energy is relative to bcc Nb and tetragonal In.", "Our list of phases has no other structure of this formula, so none was compared."], "values": {"formation_energy_eV_per_atom": -0.011, "energy_above_hull_meV_per_atom": 53, "cohesive_energy_eV_per_atom": 5.69, "band_gap_eV": 0.0, "states_at_fermi_level_per_eV_per_atom": 0.91, "unenhanced_sommerfeld_coefficient_mJ_per_K2_per_mol_of_atoms": 2.15, "density_g_per_cm3": 8.62, "volume_Å3_per_atom": 18.7, "magnetic_order": "none", "dimensions_of_bonding": 3, "is_polar": true, "nearest_neighbours_Å": {"Nb–Nb": 2.77, "Nb–In": 2.89}, "neighbours": {"Nb1, Nb3 and Nb5": "12 Nb at 2.77 to 3.47 Å and 2 In at 2.91 to 2.96 Å", "Nb2": "10 Nb at 2.84 to 3.40 Å and 4 In (2 at 2.98 and 2 at 3.43 Å)", "Nb4": "13 Nb (7 at 2.77 to 2.88 and 6 at 3.26 to 3.51 Å) and 1 In at 2.89 Å", "Nb6": "10 Nb at 2.82 to 3.47 Å and 4 In (2 at 2.98, 1 at 3.23 and 1 at 3.39 Å)", "Nb7": "11 Nb at 2.82 to 3.49 Å and 3 In (1 at 2.94, 1 at 3.25 and 1 at 3.36 Å)", "In1": "12 Nb at 2.89 to 3.43 Å and 2 In at 2.99 Å", "In2": "11 Nb at 2.91 to 3.36 Å and 3 In (1 at 2.99, 1 at 3.39 and 1 at 3.46 Å)"}, "lowest_mixture_of_other_formulas": [{"formula": "Nb3In", "space_group": "P4/mmm", "share_of_atoms": 0.75, "formation_energy_eV_per_atom": -0.085, "structure_is_from": "Alexandria"}, {"formula": "Nb", "share_of_atoms": 0.25}], "energy_above_that_mixture_meV_per_atom": 53}, "structure": {"cell": {"a": 6.851, "b": 9.261, "c": 9.43}, "sites": [["Nb", "2a", 0, 0, 0], ["Nb", "2a", 0, 0, 0.4898], ["Nb", "2b", 0.5, 0, 0.0039], ["Nb", "4c", 0.2442, 0, 0.2463], ["Nb", "4d", 0, 0.2381, 0.2422], ["Nb", "4e", 0.5, 0.2381, 0.2409], ["Nb", "8f", 0.2455, 0.2439, 0.9975], ["In", "2b", 0.5, 0, 0.4905], ["In", "4c", 0.2477, 0, 0.7493]], "relaxed_in": "r²SCAN", "before_relaxation": {"source": "a calculated one from the Alexandria database", "space_group": "Amm2", "cell": {"a": 6.863, "b": 9.355, "c": 9.438}, "sites": [["Nb", "2a", 0, 0, 0], ["Nb", "2a", 0, 0, 0.4864], ["Nb", "2b", 0.5, 0, 0.0033], ["Nb", "4c", 0.2439, 0, 0.2432], ["Nb", "4d", 0, 0.2394, 0.2409], ["Nb", "4e", 0.5, 0.2392, 0.2386], ["Nb", "8f", 0.2454, 0.2448, 0.9954], ["In", "2b", 0.5, 0, 0.4875], ["In", "4c", 0.2474, 0, 0.7482]]}}, "notes_on_the_results": {"notes": ["The relaxed crystal is itself among the listed phases, one from Alexandria.", "No lower state came from starting with parallel or opposed spins."]}, "run_times": {"relaxation_and_ground_state": ["The learned potential PET-MAD, first guess at the structure, which DFT may not use (16 atoms): 15 s on 4 vCPUs (AMD EPYC).", "r²SCAN single point, 13 runs (16 atoms): from 12 s (108 k-points, light settings) to 3.5 min (108 k-points, spin-polarised, light settings) on 4 vCPUs, summing to 13 min.", "r²SCAN single point, 2 runs (16 atoms, 108 k-points, spin-polarised, light settings): 15 to 20 s each on 16 vCPUs (AMD EPYC).", "r²SCAN relaxation (16 atoms, 128 k-points, 6 steps): 48 s on 4 vCPUs (Intel Xeon 6975P-C).", "r²SCAN single point with band energies (16 atoms, 144 k-points, bands at 140 k-points): 40 s on 16 vCPUs (Intel Xeon).", "Together these used 76 vCPU-minutes."]}}